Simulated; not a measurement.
{"property": "capture of carriers at a defect's level", "host": "α-quartz SiO₂", "formula": "SiO2", "space_group": "P3_221", "defect": "Al on a site of Si next to N on a site of O", "symbol": "Al_Si–N_O", "level": "(+2/+1)", "series": ["Capture at the levels of Al_Si–N_O in α-quartz SiO₂", "Capture at the (+2/+1) level of Al_Si in α-quartz SiO₂, alone and with a neighbouring defect", "Capture at the (+2/+1) level of N_O in α-quartz SiO₂, alone and with a neighbouring defect"], "method": "Every value is calculated by DFT, and not measured, in our plane-wave PAW DFT code. Each is under its method's name: the screened hybrid HSE06; DD-r²SCAN, which is r²SCAN with a share of 1/ε∞ = 0.417 of unscreened exact exchange; the middle-range hybrid HISS; or plain r²SCAN, whose gap is too narrow. The cell has 144 sites, on r²SCAN's lattice, with one mean-value k-point and smooth cutoffs centred on 510 eV (HSE06 and HISS) and 540 eV (DD-r²SCAN and r²SCAN). Each charge's start came from a search of many sites, shapes and spins in r²SCAN and HSE06, on an earlier build. HSE06 relaxed those starts. To find two states that a downhill path joins, one charge's structure is then given the other charge and relaxed. Each method relaxed both states at those spins, and followed each along the line through the minima, with closed shells kept unpolarised. Lower electronic states were searched for at both minima's structures, and not at the other points. The points take a looser SCF tolerance than the default, which moved a test's energy by under 0.2 meV. Where the carrier leaves its orbital on the defect, the difference of the two curves is extended as a straight line. Levels have Kumagai and Oba's correction (Phys. Rev. B 89, 195205), and count from that method's own band edges. The ions beyond the cell are added, as a second vibration that a point charge displaces, to the relaxation energies, Huang–Rhys factors, light, barriers and cross-sections. Cross-sections follow Alkauskas, Yan and Van de Walle (Phys. Rev. B 90, 075202), on each method's anharmonic curves. All take HSE06's electron–phonon coupling with the bands within 26 meV of the edge, uncorrected for the cell's charge, and a point charge's Sommerfeld factor at HSE06's harmonic mean mass. That analysis is by our own code. There is no spin–orbit coupling, dispersion term, vibrational entropy or narrowing of the gap by vibrations.", "lab_check": {"result": "This kind missed most of the marks that were set before it was compared with measurements. Only its levels passed. The figures are HSE06's, mostly for Si, Ge and GaN, and no gate oxide or silicon nitride was checked.", "levels": "Passed in HSE06 and DD-r²SCAN, and missed in the other two. 55 of 57 were found, and missed by 0.13 eV on average (10% of the gap), and by up to 0.67. DD-r²SCAN's missed by 0.13, HISS's by 0.18 and r²SCAN's by 0.28. Differences within a host missed by 0.14 eV, which is 90% of their mean size, though those over 0.2 eV had the right sign in 93% of pairs. The only three in oxides (Ga₂O₃ and ZnO) were all about 0.4 eV too shallow (34 to 71% of their depth). HSE06's gaps of GaN and AlN are 8% too narrow, and the other hybrids' 5 to 16% too wide. Oxides' gaps may be further off.", "relaxation_energies": "Missed. 20 were too large by 0.17 eV on average (53% of the measured mean), as an offset and not a factor, and the other hybrids' were larger still. In GaN about 0.07 eV of that comes from how the measured ones are defined. Changes within a host were good to 28%, and those over 0.1 eV had the right sign in 96% of pairs. Ten phonon energies were 37% too low, largely as they leave out the ions beyond the cell.", "light": "Missed. All 16 energies were too low, by 0.45 eV on average (17%; DD-r²SCAN's missed by 12% and HISS's by 11%) and by up to 1.3 in ZnO, though changes over 0.2 eV within a host all had the right sign. Ten widths in GaN were within 11% on average, but their order was unreliable.", "cross_sections": "Missed badly. 30 of 44 got a value. The 16 that release under three times their relaxation energy were off by a median factor of 10, and by up to 10⁵. The other 14 were off by a median factor of about 6,000, and by up to 10¹⁰ or more, nearly all too low, as were all 7 at attractive centres.", "barriers": "Missed. The cross-sections' own had a value for only 11, which missed by 0.02 eV on average, or as much as their size. Of the 16 classical barriers on the curves, 8 were under 0.1 eV, and the rest were 0.12 to 2.3 eV. So a high barrier or a small cross-section here doesn't show that the real capture is slow."}, "known_error": "A random sample, of 69 levels of 25 defects, was repeated in HSE06 in a cell about twice as large, at one k-point. In gaps over 2 eV the levels moved by 0.3% of the gap on average, the relaxation energies by 1.5% of their mean and the barriers by 5% of theirs. In narrower gaps those were 1.3%, 7% and 27%, the last mostly in a few cases. Cross-sections typically moved under twofold, but at worst by over 10⁵ (in Ge). By the later, fuller set of those repeats, about one in nine distances between the minima, and one in seven Huang–Rhys factors, moved by 10% or more. Searching 26 crossings in all coordinates changed their barriers by about 20% of their mean, and lowered 5 by over 0.1 eV. In a small cell, VASP's HSE06 repeated 172 sums of the two relaxation energies to 0.3% of their mean in the wider gaps, and to 0.5% in the narrower. In one more it ended in another electronic state, and was 55% higher. A barrier that rests on an extended curve is rough. Searching 61 defects again, with three times the random moves, found a lower state at 7 of their 183 stable charges (4%).", "definitions": "Q is the mass-weighted distance along the straight line from the higher charge's minimum (x = 0) to the lower's (x = 1). A charge's relaxation energy is its energy at the other's structure above its own minimum. Its phonon energy is from the cell's curvature along Q about that minimum, and its Huang–Rhys factor counts the phonons in its relaxation. A barrier on the curves is the least classical energy at which the two states meet, with the carrier at its band's edge. Tunnelling or a crossing off the line can make a real activation energy far lower, and a repulsive centre's field adds to it. Marcus's is (released − λ)²/4λ, for the mean relaxation energy λ, where the two are within twofold. A capture is inverted if it releases more than the final charge's relaxation energy. Light's energies are vertical ones, between the level and that band's edge. They're given where they lie in the gap and both charges keep the carrier on the defect, and don't show that it glows. A width is at half height, for a Gaussian. It takes one vibration along the line for all those in the cell, and so is narrower than they would give wherever soft and stiff ones both take part. A cross-section is for direct capture by many phonons alone, into one final structure, and is the coefficient over √(3kT/m), with the density-of-states mass. It leaves out capture through excited or hydrogen-like states, other vibrations, Auger capture and light, so a real one can be far larger. The carrier is taken to be in its band, though many oxides trap holes by themselves. A host's atom between the sites, with an empty site beside it, has sometimes just swung aside by about 1 Å, with its bonds whole. A small v is a vacancy.", "notes_with_values_in_HSE06_unless_they_name_another_method": ["Some of these results are doubtful; see the notes after them."], "band_gap_eV": {"HSE06": 7.82, "DD-r²SCAN": 10.58, "HISS": 8.97, "r²SCAN": 6.61}, "level_above_valence_band_eV": {"HSE06": 0.63, "DD-r²SCAN": 2.1, "HISS": 1.13, "r²SCAN": -0.27}, "distance_between_the_minima_u½Å": {"HSE06": 9.52, "DD-r²SCAN": 10.1, "HISS": 9.83, "r²SCAN": 9.47}, "longest_move_of_an_atom_Å": {"HSE06": 1.08, "DD-r²SCAN": 1.1, "HISS": 1.07, "r²SCAN": 1.1}, "part_of_each_relaxation_energy_from_ions_beyond_the_cell_eV": 0.33, "states": [{"charge": 2, "net_spin_μB": 0, "structure_in_HSE06": "One O lies between the sites, with 1 N at 1.20 Å, 2 Si at 2.61 to 2.95 Å, 1 Al at 2.62 Å and 8 O at 2.67 to 3.23 Å. One Al lies between the sites, with 3 O at 1.66 to 1.88 Å and 1 N at 1.96 Å. One N lies on a 2-fold site of O, with 1 O at 1.20 Å, 1 Si at 1.86 Å and 1 Al at 1.96 Å. A 4-fold site of Si is empty, 1.66 Å from the O, 1.47 Å from the Al and 1.68 Å from the N. A 2-fold site of O is empty, 1.98 Å from the O, 3.07 Å from the Al and 2.75 Å from the N. The two empty sites are 1.62 Å apart. Only an atom's twelve nearest neighbours are counted, and others may be as near as the last.", "relaxation_energy_eV": {"HSE06": 1.77, "DD-r²SCAN": 2.27, "HISS": 2.1, "r²SCAN": 1.12}, "phonon_energy_meV": {"HSE06": 17, "DD-r²SCAN": 17, "HISS": 17, "r²SCAN": 17}, "Huang_Rhys_factor": {"HSE06": 87.0, "DD-r²SCAN": 120.0, "HISS": 110.0, "r²SCAN": 48.0}}, {"charge": 1, "net_spin_μB": 1, "structure_in_HSE06": "One Al lies between the sites, with 3 O at 1.67 to 1.95 Å and 1 N at 1.93 Å. One N lies 0.45 Å from a 2-fold site of O, with 1 O at 1.33 Å, 1 Si at 1.82 Å and 1 Al at 1.93 Å. A 4-fold site of Si is empty, 1.37 Å from the Al and 1.31 Å from the N. Those two atoms are 1.93 Å apart.", "relaxation_energy_eV": {"HSE06": 3.05, "DD-r²SCAN": 3.22, "HISS": 3.22, "r²SCAN": 2.92}, "phonon_energy_meV": {"HSE06": 35, "DD-r²SCAN": 36, "HISS": 36, "r²SCAN": 35}, "Huang_Rhys_factor": {"HSE06": 80.0, "DD-r²SCAN": 83.0, "HISS": 84.0, "r²SCAN": 77.0}}], "electron_capture": {"reaction": "Al_Si–N_O(+2) + e⁻ → Al_Si–N_O(+1)", "centre": "attractive", "energy_released_eV": {"HSE06": 7.19, "DD-r²SCAN": 8.48, "HISS": 7.85, "r²SCAN": 6.88}, "barrier_on_the_curves_eV": {"HSE06": "not found, as the level stops moving", "DD-r²SCAN": "not found, as the level stops moving", "HISS": "not found, as the level stops moving", "r²SCAN": "not found, as the level stops moving"}, "Marcus's_barrier_eV": {"HSE06": 2.37, "DD-r²SCAN": "over 2.5", "HISS": "over 2.5"}, "emitted_light_eV": {"HSE06": 4.14, "DD-r²SCAN": 5.26, "HISS": 4.62, "r²SCAN": 3.95}, "its_width_at_0_K_eV": {"HSE06": 0.5, "DD-r²SCAN": 0.5, "HISS": 0.5, "r²SCAN": 0.5}, "no_cross_section": "The curves give none."}, "hole_capture": {"reaction": "Al_Si–N_O(+1) + h⁺ → Al_Si–N_O(+2)", "centre": "repulsive", "energy_released_eV": {"HSE06": 0.63, "DD-r²SCAN": 2.1, "HISS": 1.13, "r²SCAN": -0.27}, "barrier_on_the_curves_eV": {"DD-r²SCAN": 0.01}, "Marcus's_barrier_eV": {"HSE06": 0.33, "DD-r²SCAN": 0.04, "HISS": 0.22}, "absorbed_light_that_frees_the_carrier_eV": {"HSE06": 3.68, "DD-r²SCAN": 5.32, "HISS": 4.35, "r²SCAN": 2.65}, "doubts_on_the_cross_section": "In HSE06 and HISS the curves cross close to the minimum at which the coupling was taken, where a coupling that is linear in the move vanishes, so the cross-section may be off tenfold or more, mostly by being too small. A point charge overstates the repulsion of so heavy or weakly screened a carrier.", "direct_multiphonon_cross_section_at_300_K_cm²": {"HSE06": "under 1e-24", "HISS": "under 1e-24", "r²SCAN": "under 1e-24"}, "in_HSE06": {"coupling_eV_per_u½Å": 0.069, "coupling_taken_at": "Al_Si–N_O(+1)", "Sommerfeld_factor_at_300_K": 4.2e-10}}, "agreement_between_methods": {"the_level_lies": {"in the gap's lower half": "HSE06, DD-r²SCAN and HISS", "outside the gap": "r²SCAN"}, "the_electron's_capture_is": {"inverted": "HSE06, DD-r²SCAN, HISS and r²SCAN"}, "the_hole's_capture_is": {"not inverted": "HSE06, DD-r²SCAN, HISS and r²SCAN"}, "range_of_λ_among_the_hybrids_as_percent_of_its_mean": 13}, "atoms_in_HSE06": {"orbital_that_takes_the_carrier": "By Löwdin's projections at x = 0.44 and one k-point, which can make like atoms differ, it has 49% on N1 (mostly p) and 38% on O1 (mostly p), and 0% on the half of the atoms that is furthest from the defect.", "bonds_and_near_distances_that_change_most_Å_from_+2_to_+1": ["Si2–O1 2.954 → 1.735", "O1–N1 1.197 → 1.330", "O4–Al1 1.883 → 1.952", "O6–Si2 1.560 → 1.614", "Si3–O7 1.665 → 1.615", "Si2–O5 1.537 → 1.581"], "columns": "atom | place at x = 0, in Å from the defect's middle | move to x = 1, in Å | moments at x = 0 and 1, in μB | Bader charges likewise", "nearest_atoms": ["O1 | -0.70 0.79 0.38 | -0.08 -1.04 0.24 | 0.00 0.27 | -0.39 -0.87", "Al1 | 1.39 -0.16 -0.87 | -0.08 -0.04 0.07 | 0.00 0.02 | 2.56 2.56", "N1 | -0.25 0.90 -0.73 | -0.17 -0.37 0.33 | 0.00 0.58 | -0.46 -0.79", "O2 | 2.06 -0.07 0.65 | 0.07 -0.11 0.00 | 0.00 0.00 | -1.67 -1.68", "O3 | 0.56 -1.56 -1.35 | 0.08 -0.04 -0.13 | 0.00 0.01 | -1.66 -1.66", "Si1 | -1.39 1.65 -1.99 | 0.03 -0.23 0.32 | 0.00 0.04 | 3.30 3.30", "O4 | 2.67 0.22 -2.20 | -0.01 0.01 0.05 | 0.00 0.00 | -1.71 -1.70", "Si2 | -2.67 -0.65 2.05 | 0.45 0.21 -0.47 | 0.00 0.02 | 3.28 3.34", "O5 | -2.02 0.40 2.96 | -0.02 0.17 -0.18 | 0.00 0.01 | -1.65 -1.67", "O6 | -2.72 -2.15 2.49 | 0.22 0.26 -0.24 | 0.00 0.00 | -1.65 -1.66", "O7 | -3.23 -0.26 0.65 | -0.07 0.21 -0.15 | 0.00 0.00 | -1.64 -1.67", "Si3 | -4.72 -0.54 -0.05 | -0.04 0.04 0.00 | 0.00 0.00 | 3.35 3.35"]}, "curves_in_HSE06": {"columns": "x | Q in u½Å | the cell's energy in eV above its own minimum, of Al_Si–N_O(+2) | of Al_Si–N_O(+1). Brackets mark a point that the curve leaves out, as one charge's electrons are changing their state there or before it, and a dash one that wasn't obtained.", "points": ["-0.73 | -6.97 | 2.618 | 5.405", "-0.56 | -5.35 | 1.426 | 4.331", "-0.39 | -3.75 | 0.635 | 3.613", "-0.23 | -2.15 | 0.189 | 3.148", "0.00 | 0.00 | 0.000 | 2.717", "0.11 | 1.06 | 0.035 | 2.521", "0.22 | 2.12 | 0.129 | 2.305", "0.33 | 3.17 | 0.260 | 2.051", "0.44 | 4.23 | 0.408 | 1.740", "0.56 | 5.29 | 0.559 | 1.362", "0.67 | 6.35 | 0.707 | 0.932", "0.78 | 7.41 | 0.872 | 0.498", "0.89 | 8.46 | 1.094 | 0.147", "1.00 | 9.52 | 1.437 | 0.000", "1.11 | 10.60 | 2.016 | 0.200", "1.19 | 11.35 | (2.625) | 0.621", "1.28 | 12.20 | (3.549) | 1.408", "1.38 | 13.09 | (4.789) | 2.584"]}, "host_crystal": {"primitive_cell_Å": ["4.9192 0.0000 0.0000", "-2.4596 4.2602 0.0000", "0.0000 0.0000 5.4160"], "supercell_matrix": [[-2, 1, 0], [-2, -3, 0], [2, 1, 2]], "nearest_image_Å": 13, "means_over_directions_in_r²SCAN": {"optical_permittivity": 2.4, "static_permittivity": 4.5, "mean_longitudinal_optical_phonon_meV": 124}, "masses_of_one_band_and_valley_in_HSE06": {"electron": {"density_of_states": 0.49, "harmonic_mean": 0.49}, "hole": {"density_of_states": 4.2, "harmonic_mean": 3.0}}}, "notes_on_the_results": {"notes_with_values_in_HSE06_unless_they_name_another_method": ["This Al_Si–N_O(+2) lies 0.03 eV above the lowest that was found at that charge. The level between the two charges' lowest states is at 0.66 eV from the valence band's edge.", "In Al_Si–N_O(+2), Al has left its site.", "The search for starts, in HSE06 or r²SCAN, met a state well under its own lowest Al_Si–N_O(+2), at this charge or another, in which the host had rearranged further or another defect had formed. That state wasn't taken as a start.", "At its own structure Al_Si–N_O(+2) has a lower electronic state than the one whose values are given: by 0.03 eV in HSE06 (net spin 0 μB), 0.08 eV in DD-r²SCAN (net spin 0 μB), 0.03 eV in HISS (net spin 0 μB) and 0.05 eV in r²SCAN (net spin 0 μB).", "At the other charge's structure Al_Si–N_O(+2) has a lower electronic state than the one whose values are given: by 0.12 eV in HSE06 (net spin 0 μB) and 0.23 eV in r²SCAN (net spin 0 μB).", "In Al_Si–N_O(+1), Al has left its site.", "In HSE06, DD-r²SCAN, HISS and r²SCAN the level stops moving along the line before it reaches the conduction band. An excited state, which an extended curve may follow, or other motions could still take it there, so this doesn't show that electrons are captured slowly.", "In HSE06, DD-r²SCAN, HISS and r²SCAN an atom moves by over 0.6 Å, so one straight vibration describes the change only roughly.", "In r²SCAN the level lies outside the gap, so one of the two charges would give up its carrier to a band.", "A level that involves a strongly relaxed state can depend on the cell. "]}, "run_times": ["HSE06 relaxation and search for lower electronic states in our DFT code, 3 runs (144 atoms): 18 to 153 s each on one H100.", "HSE06 in our DFT code: both charges' relaxations, the points of both curves, and the searches for lower electronic states (144 atoms): 370 s on one H100.", "HSE06 relaxation of the perfect supercell, and band edges in the primitive cell, in our DFT code (144 atoms): 15 s on one H200.", "HSE06 electron–phonon couplings with the band edges in our DFT code (144 atoms): 110 s on one H100.", "DD-r²SCAN in our DFT code: both charges' relaxations, the points of both curves, and the searches for lower electronic states (144 atoms): 400 s on one H100.", "DD-r²SCAN relaxation of the perfect supercell, and band edges in the primitive cell, in our DFT code (144 atoms): 14 s on one H200.", "HISS in our DFT code: both charges' relaxations, the points of both curves, and the searches for lower electronic states (144 atoms): 422 s on one H100.", "HISS relaxation of the perfect supercell, and band edges in the primitive cell, in our DFT code (144 atoms): 24 s on one H200.", "r²SCAN in our DFT code: both charges' relaxations, the points of both curves, and the searches for lower electronic states (144 atoms): 1,501 s on 32 vCPUs (AMD EPYC 9755).", "r²SCAN relaxation of the perfect supercell, and band edges in the primitive cell, in our DFT code (144 atoms): 10 s on 32 vCPUs (AMD EPYC)."]}